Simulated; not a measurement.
{"formula": "K3HBr2", "space_group": "P-3m1", "property": "refractive index and optical absorption", "method": {"name": "r²SCAN+rVV10 by independent particles, moved to HSE06's gap, without excitons, local fields, phonons or spin–orbit coupling", "program": "dft", "known_error": "In our tests on 54 crystals with direct gaps over 1.2 eV, it missed the refractive index measured below the gap by 3% on average, while Abbe numbers were about a quarter too high, and absorption near the edge was often only half the measured."}, "notes": ["The onsets rest on HSE06's gap, which is too narrow in such halides, and leave out excitons, which lower a real edge and so take back part of that error. In our tests on five, that gap lay from 1.5 eV under the measured edge of absorption to 0.3 above it.", "The remaining notes are on the crystal's structure and ground state.", "The gap in r²SCAN+rVV10 is typically 20 to 30% too narrow, by our tests."], "structure": {"cell": {"a": 4.429, "c": 10.943}, "sites": [["K", "1a", 0, 0, 0], ["K", "2d", "1/3", "2/3", 0.3615], ["H", "1b", 0, 0, 0.5], ["Br", "2d", "1/3", "2/3", 0.8194]], "relaxed_in": "r²SCAN+rVV10", "starting_structure": "a calculated one from the Open Quantum Materials Database"}, "values": {"refractive_index_at_long_wavelengths": 1.61, "electronic_permittivity": 2.59, "refractive_index_at_589_nm": 1.64, "birefringence_at_long_wavelengths": 0.006, "birefringence_at_589_nm": 0.006, "abbe_number": 29, "onset_of_direct_absorption_at_1_per_μm_eV": 5.1, "onset_above_band_gap_eV": 0.5, "onset_of_direct_absorption_at_10_per_μm_eV": 5.22, "direct_absorption_at_589_nm_per_μm": 0, "efficiency_of_an_ideal_solar_cell_0.5_μm_thick_by_direct_absorption_percent": 0.0}, "ground_state": {"method": "r²SCAN+rVV10", "program": "dft", "energy_above_hull_meV_per_atom": 24, "magnetic_order": "none"}, "notes_on_the_results": {"notes": ["Every transition is moved up by 0.63 eV, which makes the least direct gap 5.06 eV, as in HSE06. The band gap in HSE06 is 4.60 eV, and without phonons nothing is absorbed between the two.", "The transition across r²SCAN+rVV10's least direct gap, at A, is allowed: its Kane energy 2|p|²/m is 2.34 eV, as a mean over polarisations (0.00 across c and 7.0 along c).", "Some polarisation reaches 1 per μm at 5.06 eV, and at 5.14 eV all of them do, a spread of 0.08 eV. By axis, it is first reached at 5.14 eV across c and 5.06 eV along c.", "Up to 12 eV, the mean ε₂, smoothed by 0.1 eV, has peaks of 2.1 at 5.6 eV, 1.5 at 6.3 eV, 3.6 at 8.2 eV and 3.4 at 11.1 eV."]}, "run_times": {"this_property": ["HSE06 single point with band energies (6 atoms, 36 k-points, bands at 3 k-points): 9 s on 16 vCPUs (Intel Xeon).", "r²SCAN+rVV10 single point with independent-particle optics (6 atoms, 144 k-points, 54 bands, k·p interpolation between the k-points): 19 s on 4 vCPUs (Intel Xeon).", "r²SCAN+rVV10 single point with independent-particle optics (6 atoms, 144 k-points, 1 k-point for the optics, 17 empty bands): 14 s on 4 vCPUs (Intel Xeon).", "Together these used 4.6 vCPU-minutes."]}}